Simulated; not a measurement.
{"fragment": "Al(acac)Cl2", "formula": "AlC5H7O2Cl2", "abbreviations": {"acac": "acetylacetonate, C5H7O2"}, "face": "θ-CuAl₂(001)", "about": "Part of a network of reactions for the thermal atomic layer deposition of CuAl2 on itself. The slab was cut from the crystal at rev-vdW-DF2's lattice (a = 6.044, c = 4.870 Å), and is 7.1 Å thick, with its lowest 55% of atoms held and Al outermost. In rev-vdW-DF2 it had the lowest surface energy of 29 endings of 9 low-index faces that aren't polar, each in its smallest cell, at chemical potentials midway between those of the film's equilibria with its two neighbouring solids. In rev-vdW-DF2's tests of this slab with Cl, CO and an adatom, a finer k-mesh than the energies' moved an energy of adsorption by up to 0.07 eV (5.8%), a wider cell (where the site was the same) by 0.02 eV (1.8%), and more held layers by 0.10 eV (8.0%), where the percentages are of those energies' mean size. The film is taken to be this form of the crystal, though it may grow in another, or be amorphous.", "method": "Plane-wave PAW DFT. rev-vdW-DF2 made the structures and vibrations, from starts that learned potentials proposed, and r²SCAN+rVV10, optB88-vdW and RPBE are single points on those structures. optB88-vdW is close kin to rev-vdW-DF2, so their agreement shows little, and RPBE has no dispersion, so it binds large fragments too weakly. A star marks what is adsorbed. Each fragment is alone in its cell on a clean face, where a film that grows is crowded and rough. Energies are electronic, with no zero-point energy unless they say so. The slab is Al80Cu30, with its lowest 60 atoms held, in a cell of 1.83 nm² by 25 Å, with a dipole correction. Its k-mesh is 2×2 shifted for structures and 3×3 for energies, which are extrapolated from a Gaussian smearing of 0.2 eV. Each energy had a search for lower electronic states. rev-vdW-DF2's also tested for a magnet, and the other methods have spin only where it found one. Free molecules and solids were relaxed in rev-vdW-DF2 too, in cells and meshes of their own, and each method has one cutoff for them and the slab. Atoms count as bonded within 1.22 times the sum of their covalent radii plus 0.1 Å, and hollows of different stacking aren't told apart. Wavenumbers are with the slab held still, so by the reduced mass the stretch of a bond to one of its atoms is too low, by up to about half where that atom is much the lighter.", "search": "The learned potential PET-MAD relaxed 112 starts, which were made by docking it at random sites. It then tried 96 changes to the lowest. Another learned potential relaxed 144 more starts. DFT relaxed 4 of the proposed structures.", "known_errors": ["Against 9 binding energies of H, O and small molecules on Ru, Rh and Ir, derived from measurements, the mean absolute error was 0.33 eV (29% of the mean size) in rev-vdW-DF2, 0.49 (43%) in r²SCAN+rVV10, 0.33 (29%) in optB88-vdW and 0.29 (25%) in RPBE. In rev-vdW-DF2, all of them were too strong. RPBE's error is mostly that of NH₃ and two alkanes, which it binds too weakly or not at all. In rev-vdW-DF2, 7 differences between them of over 0.2 eV (0.61 on average) were 25% off, and 100% had the right sign. So rev-vdW-DF2 missed our pass mark (0.2 eV and 25%, with differences under 50% off and 85% right in sign). Trends between faces are barely tested. No measured case had a halogen, a precursor or a large ligand, or was on Mo or a compound.", "In all 26 whole reactions that were checked against tabulated enthalpies (of metal halides, carbonyls and RuO₄), all four methods put the way from the gaseous precursor to the film too far uphill, by a mean 1.6 to 1.9 eV a molecule (47% to 57% of the mean size). Their spread doesn't show this error, and how it's shared among the steps is unknown.", "A random 75 early fragments were searched again, about three times as hard and from another seed. In rev-vdW-DF2 that found a state over 0.1 eV lower (3% of a mean formation energy) in 6 of them, by at most 0.8 eV. The larger ones among them had had about 50 to 65 starts on PET-MAD, where later ones have 112."], "first_starts_that_became_something_else_on_PET-MAD": {"Al(acac)Cl* + Cl*": 17}, "adsorption_energy_eV": {"reaction": "Al(acac)Cl2(g) → Al(acac)Cl2*", "rev-vdW-DF2": -2.04, "r²SCAN+rVV10": -2.05, "optB88-vdW": -2.23, "RPBE": -0.39, "range": "1.84 eV, 110% of their mean size (0.19 eV without RPBE)", "signs": "agree"}, "formation_energy_eV": {"reaction": "Al(solid) + 5 CH4(g) + 2 H2O(g) + 2 HCl(g) → Al(acac)Cl2* + 9.5 H2(g)", "rev-vdW-DF2": -0.94, "r²SCAN+rVV10": -0.48, "optB88-vdW": -1.56, "RPBE": 1.85, "range": "3.41 eV, 282% of their mean size (1.08 eV without RPBE)", "signs": "differ, but only by RPBE's"}, "desorption": {"about": "Whole, by detailed balance with an ideal gas, assuming that every collision sticks with no barrier, on 15 sites a nm². It may react sooner. The adsorbate's atoms vibrate harmonically on a rigid slab, with imaginary modes and those under 50 cm⁻¹ raised to that, which understates the entropy of what is loosely bound.", "°C": [200, 300, 400], "rev-vdW-DF2_zero_point_change_on_adsorbing_eV": -0.04, "free_energy_of_adsorption_at_10_Pa_eV": {"rev-vdW-DF2": [-0.55, -0.24, 0.07], "r²SCAN+rVV10": [-0.56, -0.25, 0.06], "optB88-vdW": [-0.74, -0.43, -0.12]}, "log10_rate_constant_per_s": {"rev-vdW-DF2": [-2.1, 1.6, 4.2], "r²SCAN+rVV10": [-2.2, 1.6, 4.2], "optB88-vdW": [-4.2, -0.1, 2.8], "range": [2.1, 1.7, 1.4]}, "unbound_at_this_structure_or_too_weakly_bound_for_a_rate_in": ["RPBE"]}, "in_rev-vdW-DF2": {"bonded": "Al to 2 Al; O to 1 Al (×2); C to 1 Al; Cl to 1 Al", "bonds_to_the_slab_Å": {"Al1–Al(s)": [2.69, 2.79], "O7–Al(s)": [1.89], "C10–Al(s)": [2.17], "O15–Al(s)": [1.86], "Cl17–Al(s)": [2.24]}, "own_bonds_Å": {"C2–C6": 1.49, "Al1–O7": 1.9, "C6–O7": 1.41, "C6–C8": 1.36, "C8–C10": 1.47, "C10–C11": 1.52, "Al1–O15": 1.85, "C10–O15": 1.5, "Al1–Cl16": 2.13, "Al1–Cl17": 2.84}, "bader_charge_e": -2.23, "bader_charges_e": {"Al1": 1.9, "C2": 0.04, "C6": 0.38, "O7": -1.45, "C8": -0.06, "C10": -0.09, "C11": 0.03, "O15": -1.43, "Cl16": -0.81, "Cl17": -0.84}, "work_function_eV": {"clean": 4.06, "with_it": 4.37}, "largest_move_of_a_slab_atom_Å": 0.5, "wavenumbers_cm-1": "51 67 75 83 89 112 127 135 172 188 193 227 251 251 263 292 325 364 385 409 474 494 549 556 573 698 735 829 849 922 987 1005 1012 1048 1140 1165 1278 1349 1355 1404 1417 1425 1436 1596 2904 2914 2963 2978 2995 3030 3060", "poses_and_their_eV_above_it_on_the_structures_mesh": [["Al to 2 Al; O to 1 Al (×2); C to 1 Al; Cl to 1 Al", 0.0], ["C to 1 Al; O to 1 Al (×2); Cl to 1 Al", 0.02], ["C to 1 Al (×2); O to 1 Al; Cl to 1 Al", 0.08], ["C to 1 Al; O to 1 Al (×2)", 0.16]], "structure_Å": "Al1 0.00 0.00 2.32; C2 3.75 -0.58 3.42; H3 4.53 0.04 3.88; H4 4.22 -1.33 2.76; H5 3.22 -1.14 4.21; C6 2.77 0.25 2.67; O7 1.80 -0.50 1.98; C8 2.68 1.61 2.74; H9 3.46 2.10 3.32; C10 1.63 2.51 2.23; C11 1.24 3.56 3.27; H12 2.11 4.16 3.56; H13 0.47 4.24 2.86; H14 0.83 3.08 4.18; O15 0.39 1.76 1.89; Cl16 -0.18 -0.54 4.37; Cl17 -2.68 0.93 2.48; Al(s) -0.95 -1.10 0.05; Al(s) -0.07 1.67 0.08; Al(s) 2.18 -0.86 0.17; Al(s) 2.21 3.46 0.37; Al(s) -3.25 1.02 0.31"}, "run_times": ["a search for a fragment's poses with the learned potential PET-MAD (127 atoms): 1,161 s on 16 vCPUs (AMD EPYC).", "relaxations with a learned potential, and not DFT (127 atoms): 16 s on one shared H100.", "rev-vdW-DF2 relaxation of a slab, 5 runs (110 to 127 atoms): 31 to 277 s each on 16 vCPUs (AMD EPYC).", "rev-vdW-DF2 single point on a slab, with a search for lower electronic states, 4 runs (110 to 127 atoms): 31 to 303 s each on 16 vCPUs (AMD EPYC).", "r²SCAN+rVV10 single point on a slab, with a search for lower electronic states, 2 runs (110 to 127 atoms): 165 to 306 s each on 16 vCPUs (AMD EPYC).", "optB88-vdW single point on a slab, with a search for lower electronic states, 2 runs (110 to 127 atoms): 66 to 110 s each on 16 vCPUs (AMD EPYC).", "RPBE single point on a slab, with a search for lower electronic states, 2 runs (110 to 127 atoms): 41 to 86 s each on 16 vCPUs (AMD EPYC).", "rev-vdW-DF2 force constants of an adsorbate by finite differences in the DFT code, 3 runs (127 atoms): 960 to 1,286 s each on 16 vCPUs (AMD EPYC)."]}